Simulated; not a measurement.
{"formula": "Al2PuAmO6", "space_group": "I-42m", "property": "plasma frequency and Fermi velocity", "method": {"name": "r²SCAN+U (U = 1 eV on Pu)", "program": "The DFT code and BoltzTraP2 26.3.1", "known_error": "In our tests on 28 metals, its plasma frequencies missed the measured ones by 13% in the median and were mostly too high, most of all in the magnets Fe and FeSn, at 1.7 and 2.6 times the measured."}, "notes": ["BoltzTraP2 interpolated the bands from 250 irreducible k-points. The sums over the Fermi surface are at 300 K, without spin–orbit coupling. The plasma frequency is Drude's, unscreened. All electrons are taken to have one mean free path λ, which isn't calculated. Correlations that make electrons heavier are left out.", "In reality an actinide's 5f bands are much changed by spin–orbit coupling and by correlation, which are left out, so these figures are only a rough guide wherever those bands reach the Fermi level.", "These figures depend on the U, and this method can leave a real Mott insulator metallic.", "These are the figures of the magnetic order that is given, and can change much with that order.", "The remaining notes are on the crystal's structure and ground state.", "Nearly all the compounds of Am from which the hull is built are copies of like elements' compounds, so a missing competing phase is likelier than usual.", "A partly filled 5f shell has several states in r²SCAN, and a calculation can end in one that is up to 0.1 eV per atom above the lowest, with another gap and another ranking of the magnetic orders. In our tests against measurement, r²SCAN bound trivalent americium too weakly, by about 0.8 eV for each Am atom, and tetravalent by 0.4. So it can make americium divalent where it really isn't.", "The ground state's moments on plutonium and americium are the spins alone, without the orbital moments that spin–orbit coupling brings. The real moments on plutonium and americium, and their order, may be quite different, or they may vanish.", "r²SCAN+U can choose the wrong magnetic order, or give one to a crystal that really has none."], "caution": "Some of these results are doubtful; see the notes after them.", "structure": {"cell": {"a": 5.269, "c": 7.61}, "sites": [["Al", "4d", 0, 0.5, 0.25], ["Pu", "2a", 0, 0, 0], ["Am", "2b", 0, 0, 0.5], ["O", "4c", 0, 0.5, 0], ["O", "8i", 0.2107, 0.2107, 0.2499]], "relaxed_in": "r²SCAN+U (U = 1 eV on Pu)", "starting_structure": "a guess, made by putting other elements into another crystal's structure, with its cell estimated from like compounds, by learned potentials and a fit to DFT's volumes"}, "values": {"plasma_frequency_eV": 0.55, "rms_fermi_velocity_1e5_m_per_s": 0.86, "resistivity_times_mean_free_path_1e-16_ohm_m2": 151, "lowest_plasma_frequency_eV": 0.51, "highest_plasma_frequency_eV": 0.63, "resistivity_times_mean_free_path_along_best_axis_1e-16_ohm_m2": 144, "resistivity_times_mean_free_path_along_worst_axis_1e-16_ohm_m2": 155, "spin_polarisation_of_current_percent": 100}, "ground_state": {"method": "r²SCAN+U", "program": "dft", "energy_above_hull_meV_per_atom": 8, "magnetic_order": "ferromagnetic", "kind_of_order_is_decided_in_this_method": false}, "notes_on_the_results": {"notes": ["The plasma frequency is 0.51 eV in the ab plane and 0.63 along c, with a root mean square of 0.55.", "The resistivity times λ is 155 × 10⁻¹⁶ Ω m² in the ab plane and 144 along c, with a harmonic mean of 151.", "The mean plasma frequency is 0.55 eV for the majority spin and 0.00 eV for the minority spin, which add in squares. In these sums the two spins have 0.17 and 0.00 states per eV and atom. With one relaxation time, the current's spin polarisation is 100%, in favour of the majority spin.", "In this method it has few carriers, whose number rests on a slight overlap of the bands, so these figures are only rough.", "The remaining notes are on the crystal's structure and ground state.", "The crystal's relaxation began in space group Cm with 10 atoms in the primitive cell, and ended within 0.03 Å of the higher symmetry of space group I-42m.", "The magnetic order is undecided, since the lowest states are too close to rank with confidence.", "A distortion to a lower symmetry shifts atoms by up to 0.07 Å, which is averaged out in the structure that is given.", "r²SCAN puts the filled 5f levels of americium too high and the empty ones too low, which can close a gap, and then makes its magnetic order unreliable. Such salts are usually insulators, so the real crystal may well have a gap."]}, "run_times": {"this_property": ["r²SCAN+U single point with band energies, 5 runs (20 atoms, 400 k-points, spin-polarised): from 97 s (bands at 250 k-points) to 2.1 min (bands at 320 k-points) on 16 vCPUs, summing to 9.1 min.", "BoltzTraP2, band interpolation and Boltzmann transport, 3 runs (20 atoms, 6 bands): from 3 s (50 irreducible k-points) to 3 s (250 irreducible k-points) on 4 vCPUs (AMD EPYC), summing to 9 s.", "Together these used 2.4 vCPU-hours."]}}